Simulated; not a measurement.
{"series": "addition to dangling bonds, as the site changes (reaction: C₂H₄(g) → C₂H₄*; crystal: 4H-SiC; face: (000-1) with bilayer steps; cover of the other sites: H)", "what_changes": "the site", "about": "These values are gathered from the members' own records, and the series may have further members that aren't given here. A pair of members is compared in the methods that have both. The methods disagree on it if two put it in opposite orders, each by more than any stated margin, and it's otherwise too close to tell if one is within that margin. Signs are counted likewise. A percentage is null where the mean size is within the margin. Agreement between methods doesn't show that they're right.", "quantities": [{"quantity": "the reaction energy, in eV", "methods_and_checks": ["Plane-wave PAW DFT on slabs in the DFT code, with no zero-point terms. A learned potential proposed the structures, r²SCAN+rVV10 converged them, and any other method is a single point on those. This sort of step missed our check against measurements. Against the measured activation energy of acetylene's sticking on Si(001), with zero-point terms added and the lowest of our mechanisms, r²SCAN+rVV10 was 0.50 eV too low (311% of its size). On the same structures the error was 0.48 eV (302%) in HSE06-D3(BJ), 0.41 eV (255%) in rev-vdW-DF2, 0.01 eV (6%) in RPBE. An apparent activation energy of sticking is only a rough measure of the saddle's energy from the gas. RPBE has no dispersion term, so can put a state that dispersion binds, as it does a large adsorbed molecule, far too high. The methods' agreement is therefore also counted without it."], "members": [{"member": "at an atom of a step's edge and a top atom bonded to it (bare Si and bare C)", "r²SCAN+rVV10": -2.43, "HSE06-D3(BJ)": -2.62, "rev-vdW-DF2": -2.29, "RPBE": -1.58, "ωB97M-V": -2.53}, {"member": "at an atom of a step's edge and the lower terrace's nearest (bare Si and bare C)", "r²SCAN+rVV10": -3.65, "HSE06-D3(BJ)": -4.01, "rev-vdW-DF2": -3.59, "RPBE": -2.66}, {"member": "at two neighbouring atoms of a step's edge (bare Si and bare Si)", "note": "Its own record lists a doubt. The program warned of one of its states in RPBE.", "r²SCAN+rVV10": -3.51, "HSE06-D3(BJ)": -3.77, "rev-vdW-DF2": -3.43, "RPBE": -2.64, "ωB97M-V": -3.98}], "agreement": {"margin": 0.03, "all methods but RPBE": {"on_each_member's_sign": {"agree": 3, "disagree": 0}, "on_each_pair's_order": {"agree": 3, "disagree": 0}}, "all methods": {"on_each_member's_sign": {"agree": 3, "disagree": 0}, "on_each_pair's_order": {"agree": 2, "disagree": 0, "too_close_to_tell": 1}}, "HSE06-D3(BJ) against r²SCAN+rVV10": {"on_each_member's_sign": {"agree": 3, "disagree": 0}, "on_each_pair's_order": {"agree": 3, "disagree": 0}, "mean_difference": -0.27, "mean_absolute_difference_as_percent_of_the_mean_size": 8.4, "mean_absolute_difference_in_changes_between_members_as_percent_of_their_mean_size": 13.9}, "rev-vdW-DF2 against r²SCAN+rVV10": {"on_each_member's_sign": {"agree": 3, "disagree": 0}, "on_each_pair's_order": {"agree": 3, "disagree": 0}, "mean_difference": 0.0933, "mean_absolute_difference_as_percent_of_the_mean_size": 2.9, "mean_absolute_difference_in_changes_between_members_as_percent_of_their_mean_size": 6.6}, "ωB97M-V against r²SCAN+rVV10": {"on_each_member's_sign": {"agree": 2, "disagree": 0}, "on_each_pair's_order": {"agree": 1, "disagree": 0}, "mean_difference": -0.285, "mean_absolute_difference_as_percent_of_the_mean_size": 9.6, "mean_absolute_difference_in_changes_between_members_as_percent_of_their_mean_size": 34.3}, "RPBE against r²SCAN+rVV10": {"on_each_member's_sign": {"agree": 3, "disagree": 0}, "on_each_pair's_order": {"agree": 2, "disagree": 0, "too_close_to_tell": 1}, "mean_difference": 0.903, "mean_absolute_difference_as_percent_of_the_mean_size": 28.3, "mean_absolute_difference_in_changes_between_members_as_percent_of_their_mean_size": 11.5}}}]}